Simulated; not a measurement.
{"formula": "RbAgOsCl6", "space_group": "P1", "property": "refractive index and optical absorption", "method": {"name": "r²SCAN+rVV10 by independent particles, moved to HSE06's gap, without excitons, local fields, phonons or spin–orbit coupling", "program": "dft", "known_error": "We have no test on magnets, and in our tests on 54 other crystals with direct gaps over 1.2 eV, it missed the refractive index measured below the gap by 3% on average."}, "notes": ["Spin–orbit coupling, which is left out, may change the gap and this spectrum.", "The onsets share the error of HSE06's gap. In our one test on a magnet of a 4d or 5d metal HSE06's gap was about 2 eV wider than the measured one, and in 44 magnetic insulators of 3d metals it missed by 0.7 eV on average.", "Coordinates of k are in the reciprocal axes of the conventional cell.", "The remaining notes are on the crystal's structure and ground state.", "The ground state's band edges weren't searched for again with spin–orbit coupling, so its gap with that may be too wide. The ground state's two gaps alone don't show whether spin–orbit coupling has inverted the bands.", "Without a U, the gap in r²SCAN+rVV10 of a compound with moments on an open d shell can be several times too narrow.", "The magnetic orders were compared without spin–orbit coupling, which is strong on Os, and can change which is lowest.", "r²SCAN+rVV10 can choose the wrong magnetic order, or give one to a crystal that really has none."], "caution": "Some of these results are doubtful; see the notes after them.", "structure": {"cell": {"a": 6.737, "b": 8.533, "c": 17.745, "alpha": 93.03, "beta": 93.21, "gamma": 107.56}, "sites": [["Rb", "1a", 0, 0, 0], ["Rb", "1a", 0.0836, 0.5466, 0.7781], ["Rb", "1a", 0.2434, 0.9219, 0.4721], ["Rb", "1a", 0.5377, 0.5855, 0.2642], ["Ag", "1a", 0.3619, 0.9718, 0.1983], ["Ag", "1a", 0.5729, 0.355, 0.9684], ["Ag", "1a", 0.9055, 0.9022, 0.6882], ["Ag", "1a", 0.9748, 0.3901, 0.5036], ["Os", "1a", 0.1634, 0.5554, 0.0181], ["Os", "1a", 0.4864, 0.0778, 0.7672], ["Os", "1a", 0.5781, 0.5769, 0.5236], ["Os", "1a", 0.8923, 0.0871, 0.2813], ["Cl", "1a", 0.0015, 0.8547, 0.2936], ["Cl", "1a", 0.0443, 0.1809, 0.404], ["Cl", "1a", 0.1047, 0.729, 0.1175], ["Cl", "1a", 0.1686, 0.9694, 0.8226], ["Cl", "1a", 0.2014, 0.3683, 0.9228], ["Cl", "1a", 0.2097, 0.2078, 0.2249], ["Cl", "1a", 0.2939, 0.0089, 0.6501], ["Cl", "1a", 0.3003, 0.5079, 0.6016], ["Cl", "1a", 0.3361, 0.5752, 0.4237], ["Cl", "1a", 0.4007, 0.7734, 0.9711], ["Cl", "1a", 0.4341, 0.4924, 0.0863], ["Cl", "1a", 0.4606, 0.3384, 0.7702], ["Cl", "1a", 0.5431, 0.8202, 0.7644], ["Cl", "1a", 0.5503, 0.2982, 0.5032], ["Cl", "1a", 0.5748, 0.9629, 0.333], ["Cl", "1a", 0.6547, 0.8591, 0.5473], ["Cl", "1a", 0.6717, 0.1377, 0.8876], ["Cl", "1a", 0.729, 0.9711, 0.1609], ["Cl", "1a", 0.8022, 0.1779, 0.7076], ["Cl", "1a", 0.8089, 0.3237, 0.2669], ["Cl", "1a", 0.8267, 0.5913, 0.6249], ["Cl", "1a", 0.8333, 0.6198, 0.4361], ["Cl", "1a", 0.8939, 0.6132, 0.9419], ["Cl", "1a", 0.913, 0.3427, 0.0672]], "relaxed_in": "r²SCAN+rVV10", "starting_structure": "a calculated one from the Alexandria database"}, "values": {"refractive_index_at_long_wavelengths": 2.04, "electronic_permittivity": 4.18, "refractive_index_at_589_nm": 2.05, "refractive_index_at_589_nm_by_polarisation": {"at 31° from a": 1.94, "at 46° from c": 1.99, "at 40° from b": 2.2}, "birefringence_at_long_wavelengths": 0.163, "birefringence_at_589_nm": 0.261, "abbe_number": null, "onset_of_direct_absorption_at_1_per_μm_eV": 1.48, "onset_above_band_gap_eV": 0.2, "onset_of_direct_absorption_at_10_per_μm_eV": 2.47, "direct_absorption_at_589_nm_per_μm": 1.1, "efficiency_of_an_ideal_solar_cell_0.5_μm_thick_by_direct_absorption_percent": 26.2}, "ground_state": {"method": "r²SCAN+rVV10", "program": "dft", "energy_above_hull_meV_per_atom": 60, "magnetic_order": "ferrimagnetic"}, "notes_on_the_results": {"notes": ["Every transition is moved up by 1.09 eV, which makes the least direct gap 1.45 eV, as in HSE06. The band gap in HSE06 is 1.28 eV, and without a phonon or the flip of a spin nothing is absorbed between the two.", "The transition across r²SCAN+rVV10's least direct gap, at the zone-boundary point k = (0.5, −0.5, 0), is forbidden or nearly so: its Kane energy 2|p|²/m is under 0.01 eV. No transition at that point up to 3.0 eV higher has a mean Kane energy of 1 eV.", "Some polarisation reaches 1 per μm at 1.46 eV, and at 1.58 eV all of them do, a spread of 0.12 eV. The first polarisation lies nearly perpendicular to the bc plane and the last at 17° from c, 77° apart.", "Up to 8 eV, the mean ε₂, smoothed by 0.1 eV, has peaks of 1.8 at 1.7 eV, 1.5 at 2.5 eV, 1.9 at 4.1 eV and 2.8 at 6.3 eV.", "Light of 589 nm lies above the direct gap, so the index there is the real part of a complex one, which we haven't tested and which can change fast with the wavelength. The mean index rises by 0.0557 from 656 to 486 nm, for an Abbe number of 19.0, which doesn't count, since the crystal absorbs at or near those wavelengths.", "Sunlight (AM1.5G) offers 36.2 mA/cm² above the band gap of 1.28 eV, of which a film 500 nm thick on a mirror, with no reflection at its front, absorbs 28.9 by direct transitions. With only the radiative loss of a perfect absorber with that gap, a film's efficiency would be 26.2%. That is as uncertain as the absorption near the edge.", "The shift exceeds the gap that it corrects, so the strength of the absorption near the edge is uncertain. Where that absorption is strong, the index is uncertain too, even at long wavelengths. In a magnet one shift for all transitions is crude, and those within an ion's own shell, which colour many such crystals, are missing. If p, d or f levels of Os form a band edge, spin–orbit coupling mixes them, which can brighten a weak or forbidden transition, though not one that parity forbids, and can shrink the spread between polarisations.", "The remaining notes are on the crystal's structure and ground state.", "The crystal's relaxation began in space group P312 with 9 atoms in the primitive cell, and didn't keep that symmetry.", "Its opposed Os moments are equal, as in an antiferromagnet, and it counts as ferrimagnetic only because no symmetry relates their sites."]}, "run_times": {"this_property": ["HSE06 single point with band energies (36 atoms, 9 k-points, bands at 7 k-points, spin-polarised): 2.5 min on 32 vCPUs (AMD EPYC).", "r²SCAN+rVV10 single point with independent-particle optics (36 atoms, 48 k-points, 365 bands, k·p interpolation between the k-points, spin-polarised): 11 min on 16 vCPUs (Intel Xeon).", "r²SCAN+rVV10 single point with independent-particle optics (36 atoms, 48 k-points, 1 k-point for the optics, 66 empty bands, spin-polarised): 8.1 min on 16 vCPUs (AMD EPYC).", "Together these used 6.5 vCPU-hours."]}}